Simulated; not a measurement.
{"formula": "CdCl2", "space_group": "R-3m", "property": "the band gap in LAK, TASK, mTASK or HLE17, semilocal stand-ins for a hybrid", "method": {"name": "a meta-GGA made for gaps, starting from the crystal as relaxed in r²SCAN+rVV10", "program": "VASP 6.6.1", "settings": {"functional": "HLE17"}, "run_in": "HLE17", "in_general": "Each meta-GGA is self-consistent on the ground state's structure and magnetic order, without spin–orbit coupling. In our tests against measured gaps, mean errors for s–p semiconductors and wide-gap insulators were: TASK +0.1 and −0.5 eV, mTASK +0.4 and +0.5, LAK −0.2 and −2.4, HLE17 −0.3 and −1.7, and r²SCAN −0.6 and −2.5. All were low for oxides with empty d shells, and TASK averaged −0.7 in oxides and fluorides. VASP gives the levels, and our own scripts find the band edges. Any check in GPAW calls Libxc through a wrapper of our own for LAK and HLE17, and makes some of its PAW files afresh.", "caveats": ["HLE17's authors scaled its exchange and correlation empirically, partly to match semiconductors' measured band gaps, and this crystal may have been among those used."]}, "structure": {"cell": {"a": 3.833, "c": 17.451}, "sites": [["Cd", "3a", 0, 0, 0], ["Cl", "6c", 0, 0, 0.2511]], "relaxed_in": "r²SCAN+rVV10", "starting_structure": "a measured one from the Crystallography Open Database"}, "values": {"band_gap_in_HLE17_in_eV": 4.66, "excess_of_the_least_direct_gap_over_the_band_gap_in_HLE17_in_eV": 0.1}, "notes_on_the_results": {"notes": ["Band gap in HLE17, by VASP, on the structure that r²SCAN+rVV10 gave: 4.66 eV, indirect, from a point near k = (0.18, 0.18, 0) to Γ. The least direct gap is 4.76 eV, at Γ. Here k is in the reciprocal axes of the conventional cell.", "Band gap in r²SCAN+rVV10 itself, by our DFT code in the ground state: 4.11 eV, indirect, from the zone-boundary point k = (0, 0.5, 1) to Γ."]}, "run_times": {"this_calculation": ["VASP, HLE17 ground state and band-edge search (3 atoms, 196 k-points): 57 s on 16 vCPUs (AMD EPYC)."]}}